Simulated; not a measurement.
{"formula": "CaPdAuSi2", "space_group": "I-4m2", "property": "relaxed structure and formation energy", "method": {"name": "r²SCAN", "program": "our DFT code", "known_error": "On alloys and other crystals with few anions or none in our tests, it missed measured formation enthalpies by 0.05 eV per atom and volumes by 1.5% on average. Its competing phases and elements may have used any of our builds. Put on one zero, their energies agreed within 0.13 meV per atom in nine of ten, but about one magnetic run in fifty ended in another state."}, "notes": ["A learned potential took the relaxation's first steps, and DFT finished it. No distortion of lower symmetry was looked for, except any that an order of spins or orbitals brings, so the crystal may be unstable against one.", "The values with spin–orbit coupling rest on a further run, with no atom moved. All the others leave it out. In our tests on six compounds, our DFT code and VASP differed by 0.01 eV per atom on average in the coupling's effect on the formation energy.", "The hull is built from a list of measured and predicted phases of these elements, in the same method. Most of those were relaxed by a learned potential and then loosely by DFT, which in a few left the potential's cell as it was.", "In our tests the cohesive energies of 22 transition metals missed by 0.4 eV per atom on average, and a compound carries its elements' errors in proportion.", "The states at the Fermi level are averaged over about 0.1 eV.", "The formation energy is relative to fcc Ca, fcc Pd (ferromagnetic in r²SCAN, unlike the real metal; the moments lower that metal by about 10 meV per Pd atom), fcc Au and diamond Si.", "Our list of phases has no other structure of this formula, so none was compared."], "values": {"formation_energy_eV_per_atom": -0.662, "energy_above_hull_meV_per_atom": 0, "cohesive_energy_eV_per_atom": 4.45, "band_gap_eV": 0.0, "states_at_fermi_level_per_eV_per_atom": 0.39, "unenhanced_sommerfeld_coefficient_mJ_per_K2_per_mol_of_atoms": 0.92, "density_g_per_cm3": 7.35, "volume_Å3_per_atom": 18.06, "magnetic_order": "none", "formation_energy_with_spin_orbit_eV_per_atom": -0.675, "band_gap_with_spin_orbit_eV": 0.0, "states_at_fermi_level_with_spin_orbit_per_eV_per_atom": 0.39, "dimensions_of_bonding": 3, "is_polar": false, "nearest_neighbours_Å": {"Si–Si": 2.34, "Au–Si": 2.5, "Pd–Si": 2.5, "Ca–Si": 3.24}, "neighbours": {"Ca": "8 Si at 3.24 Å, 4 Pd at 3.27 Å and 4 Au at 3.27 Å [2 more Si at 3.79 Å]", "Pd": "4 Si at 2.50 Å, 4 Au at 3.02 Å and 4 Ca at 3.27 Å", "Au": "4 Si at 2.50 Å, 4 Pd at 3.02 Å and 4 Ca at 3.27 Å", "Si": "1 Si at 2.34 Å, 2 Pd at 2.50 Å, 2 Au at 2.50 Å and 4 Ca at 3.24 Å [1 more Ca at 3.79 Å]"}, "lowest_mixture_of_other_formulas": [{"formula": "CaAu2Si2", "space_group": "I4/mmm", "share_of_atoms": 0.5, "formation_energy_eV_per_atom": -0.51, "structure_is_from": "the Materials Project"}, {"formula": "CaPd2Si2", "space_group": "I4/mmm", "share_of_atoms": 0.5, "formation_energy_eV_per_atom": -0.815, "structure_is_from": "the Materials Project"}], "energy_above_that_mixture_meV_per_atom": 0}, "structure": {"cell": {"a": 4.269, "c": 9.912}, "sites": [["Ca", "2a", 0, 0, 0], ["Pd", "2c", 0, 0.5, 0.25], ["Au", "2d", 0, 0.5, 0.75], ["Si", "4e", 0, 0, 0.3819]], "relaxed_in": "r²SCAN", "before_relaxation": {"source": "a calculated one from the Open Quantum Materials Database", "space_group": "I-4m2", "cell": {"a": 4.293, "c": 9.945}, "sites": [["Ca", "2a", 0, 0, 0], ["Pd", "2c", 0, 0.5, 0.25], ["Au", "2d", 0, 0.5, 0.75], ["Si", "4e", 0, 0, 0.3825]]}}, "notes_on_the_results": {"notes": ["The relaxed crystal is itself among the listed phases, one from OQMD.", "No lower state came from starting with parallel or opposed spins."]}, "run_times": {"relaxation_and_ground_state": ["The learned potential PET-MAD, first guess at the structure, which DFT may not use (5 atoms): 14 s on 4 vCPUs (AMD EPYC).", "Our DFT code, r²SCAN single point, 11 runs: from 6 s (5 atoms, 392 k-points, light settings) to 31 s (10 atoms, 216 k-points, spin-polarised, light settings) on 4 vCPUs (AMD EPYC), summing to 2.2 min.", "Our DFT code, r²SCAN single point (10 atoms, 256 k-points, spin-polarised, light settings): 13 s on 16 vCPUs (AMD EPYC).", "Our DFT code, r²SCAN relaxation, 2 runs (5 atoms, 5 steps): 13 s (400 k-points) and 21 s (972 k-points) on 4 vCPUs (AMD EPYC).", "Our DFT code, r²SCAN single point with band energies (5 atoms, 512 k-points, bands at 210 k-points): 19 s on 4 vCPUs (AMD EPYC).", "Our DFT code, r²SCAN single point with density of states (5 atoms, 243 k-points, 1,944-point k-mesh for the density of states): 18 s on 4 vCPUs (AMD EPYC).", "Our DFT code, r²SCAN+SOC single point with density of states (5 atoms, 243 k-points, 1,944-point k-mesh for the density of states): 15 s on 16 vCPUs (AMD EPYC).", "Together these used 22 vCPU-minutes."]}}